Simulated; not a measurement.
{"formula": "KNa2BiCl6", "space_group": "R3", "property": "electric field gradients and quadrupole couplings", "method": {"name": "r²SCAN+rVV10", "program": "dft", "known_error": "In our tests on 74 crystals, 83 quadrupole couplings of various elements lay typically 10% from the measured ones, and within 25% four times in five, though small ones can be far off."}, "notes": ["The gradients are for atoms at rest. Vzz is the tensor's principal value of largest size. A coupling is the size of eQVzz/h, for the isotope's tabulated quadrupole moment Q (Stone, IAEA, INDC(NDS)-0833, 2021, and for Bi arXiv:2503.19488). A site's number counts its element's sites in the structure's order. The gradients are calculated with harder PAW data than usual, which can change the gradients at elements other than Bi by about a tenth.", "Spin–orbit coupling is left out, which can move the gradients at and beside Bi. In our tests it moved some heavy elements' by next to nothing, and Bi's in Bi₂Se₃ by over half.", "The remaining notes are on the crystal's structure and ground state.", "Without spin–orbit coupling, the gap in r²SCAN+rVV10 of a compound of Pb, Bi or Po can be far wider than the real one, as it is in PbTe and Bi₂Te₃.", "With spin–orbit coupling a gap in r²SCAN+rVV10 is usually too narrow, so it needn't be nearer the real one than the gap without."], "structure": {"cell": {"a": 7.135, "c": 19.035}, "sites": [["K", "3a", 0, 0, 0], ["Na", "3a", 0, 0, 0.2017], ["Na", "3a", 0, 0, 0.7163], ["Bi", "3a", 0, 0, 0.5183], ["Cl", "9b", 0.0137, 0.3467, 0.7827], ["Cl", "9b", 0.0755, 0.718, 0.2772]], "relaxed_in": "r²SCAN+rVV10", "starting_structure": "a calculated one from the Alexandria database"}, "values": {"sites": {"K": {"Vzz_1e21_V_per_m2": 0.77, "asymmetry": 0.0, "isotope": "39K", "quadrupole_coupling_size_MHz": 1.12, "highest_NQR_line_MHz": 0.559}, "Na1": {"Vzz_1e21_V_per_m2": 0.186, "asymmetry": 0.0, "isotope": "23Na", "quadrupole_coupling_size_MHz": 0.469, "highest_NQR_line_MHz": 0.234}, "Na2": {"Vzz_1e21_V_per_m2": 0.11, "asymmetry": 0.0, "isotope": "23Na", "quadrupole_coupling_size_MHz": 0.277, "highest_NQR_line_MHz": 0.138}, "Bi": {"Vzz_1e21_V_per_m2": -2.54, "asymmetry": 0.0, "Vzz_axis": "along c", "isotope": "209Bi", "quadrupole_coupling_size_MHz": 26.0, "highest_NQR_line_MHz": 4.33}, "Cl1": {"Vzz_1e21_V_per_m2": 8.15, "asymmetry": 0.3, "isotope": "35Cl", "quadrupole_coupling_size_MHz": 16.1, "highest_NQR_line_MHz": 8.17}, "Cl2": {"Vzz_1e21_V_per_m2": 9.45, "asymmetry": 0.25, "isotope": "35Cl", "quadrupole_coupling_size_MHz": 18.7, "highest_NQR_line_MHz": 9.43}}}, "ground_state": {"method": "r²SCAN+rVV10", "program": "dft", "energy_above_hull_meV_per_atom": 23, "magnetic_order": "none"}, "notes_on_the_results": {"notes": ["By Löwdin's projections, Bi's p orbital along the axis of Vzz holds 0.60 electrons, and the two across it 0.60 each on average. These counts move charge from anions to cations, so they compare only between sites with like neighbours, and to about 0.03 electron. In our tests an imbalance of under 0.2 electron followed the gradient poorly."]}, "run_times": {"this_property": ["r²SCAN+rVV10 single point with electric field gradients (10 atoms, 162 k-points, 800 eV cutoff): 74 s on 4 vCPUs (Intel Xeon).", "r²SCAN+rVV10 single point (10 atoms, 162 k-points): 28 s on 4 vCPUs (Intel Xeon).", "Together these used 6.8 vCPU-minutes."]}}